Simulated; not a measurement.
{"formula": "KHgF3", "space_group": "Pm-3m", "property": "effective masses", "method": {"name": "r²SCAN without spin–orbit coupling or phonons, as the bare bands' conductivity masses, averaged over each edge's carriers at 300 K", "program": "The DFT code and BoltzTraP2 26.3.1"}, "notes": ["The distance to the next band is the least at one k-point, among the states within 0.1 eV of the edge.", "Spin–orbit coupling on its heavy atoms can change the masses markedly.", "The remaining notes are on the crystal's structure and ground state.", "A real form can lie above another if it is made at high pressure or temperature. DFT can also misrank two forms, as r²SCAN puts rutile above anatase, and hcp Co above bcc.", "With spin–orbit coupling a gap in r²SCAN is usually too narrow, so it needn't be nearer the real one than the gap without."], "caution": "Some of these results are doubtful; see the notes after them.", "structure": {"cell": {"a": 4.518}, "sites": [["K", "1a", 0, 0, 0], ["Hg", "1b", 0.5, 0.5, 0.5], ["F", "3c", 0, 0.5, 0.5]], "relaxed_in": "r²SCAN", "starting_structure": "a calculated one from the Materials Project"}, "values": {"electron_mass_mₑ": 0.38, "electron_density_of_states_mass_mₑ": 0.38, "effective_density_of_conduction_states_at_300_K_per_cm3": 5.9e+18, "conduction_bottom_at": "Γ", "distance_to_the_next_conduction_band_eV": "over 5", "hole_mass_mₑ": 0.87, "hole_density_of_states_mass_mₑ": 6.1, "effective_density_of_valence_states_at_300_K_per_cm3": 3.8e+20, "valence_top_at": "R", "distance_to_the_next_valence_band_eV": 0.0}, "ground_state": {"method": "r²SCAN", "program": "dft", "energy_above_hull_meV_per_atom": 57, "magnetic_order": "none"}, "notes_on_the_results": {"notes": ["Electrons, whose edge lies at Γ: 0.38 mₑ in all directions. Their density-of-states mass, with all bands and valleys, is 0.38 mₑ. At the edge's own wavevector, the next band lies 6.11 eV higher. Among the states within 0.1 eV of the edge, that vertical distance falls to about 6.02 eV.", "Two bands meet at the valence top.", "HSE06 puts the valence top at M, so the holes' masses may differ from these.", "The gap of these bands, 1.08 eV, is well under HSE06's with spin–orbit coupling, 2.16, so their edges may be other states than the real ones, or have other shapes.", "The remaining notes are on the crystal's structure and ground state.", "The crystal lies 57 meV per atom above another structure of this formula, one from Alexandria in space group Pmma.", "At its size, the gap in r²SCAN is typically 20 to 40% too narrow, by our tests, and can be under half the real one."], "on_the_method": {"known_error": "These bands' gap is far from HSE06's, which our tests don't cover, and a light band's mass can then be off by a factor of two or more."}}, "run_times": {"this_property": ["r²SCAN single point with band energies, 7 runs (5 atoms, 5×5×5 k-mesh): from 4 s (bands at 1 k-point) to 15 s (bands at 320 k-points) on 4 vCPUs (AMD EPYC), summing to 55 s.", "BoltzTraP2, band interpolation and Boltzmann transport (5 atoms, 3 bands, 402 irreducible k-points): 24 s on 4 vCPUs (Intel Xeon).", "Together these used 5.3 vCPU-minutes."]}}